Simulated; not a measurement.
{"formula": "K2Sn2S5", "space_group": "C2/c", "property": "relaxed structure and ground state", "method": {"name": "SCAN", "program": "VASP 6.6.1", "in_general": "The crystal is relaxed with density functional theory in VASP, a plane-wave PAW code, using SCAN, a meta-GGA functional, with spin. DFT starts from a learned potential's guess (PET-MAD or PET-OMat) where that lies near the starting structure, and from the starting structure too where the guess goes far. A few collinear magnetic orders are tried wherever a moment survives, and the relaxation keeps the starting symmetry unless such an order lowers it. All this is at 0 K, for perfectly ordered crystals, without zero-point energy, spin–orbit coupling, a Hubbard U or long-range dispersion forces. VASP gives the energies, forces and stresses, and our own optimiser moves the atoms and the cell, with the stress corrected for the finite cutoff."}, "structure": {"cell": {"a": 11.095, "b": 7.811, "c": 11.641, "beta": 108.25}, "sites": [["K", "8f", 0.2197, 0.166, 0.3172], ["Sn", "8f", 0.0939, 0.3437, 0.9421], ["S", "4e", 0, 0.8177, 0.25], ["S", "8f", 0.0187, 0.368, 0.1177], ["S", "8f", 0.1964, 0.0506, 0.0383]], "relaxed_in": "SCAN", "starting_structure": "a calculated one from the Materials Project", "before_relaxation": {"space_group": "C2/c", "cell": {"a": 11.124, "b": 7.84, "c": 11.684, "beta": 108.38}, "sites": [["K", "8f", 0.2193, 0.165, 0.3168], ["Sn", "8f", 0.0939, 0.3439, 0.9422], ["S", "4e", 0, 0.8164, 0.25], ["S", "8f", 0.0191, 0.3687, 0.1175], ["S", "8f", 0.1964, 0.0512, 0.0379]]}}, "values": {"volume_Å3_per_atom": 26.61, "density_g_per_cm3": 3.3, "formation_energy_eV_per_atom": -0.893, "band_gap_eV": 1.83, "least_direct_gap_eV": 2.08, "magnetic_order": "none"}, "notes_on_the_results": {"notes": ["Relaxed K₂Sn₂S₅: space group C2/c, 18 atoms in the primitive cell, 26.61 Å³ per atom, 3.30 g/cm³", "Neighbours: K has 8 S at 3.10 to 3.63 Å [1 more S at 4.01 Å]. Sn has 5 S at 2.41 to 2.64 Å [SnS₅ trigonal bipyramid]. S1 has 2 Sn at 2.49 Å (119° apart) and 4 K (2 at 3.57 and 2 at 3.63 Å). S2 has 2 Sn at 2.45 and 2.56 Å (96° apart) and 3 K (1 at 3.10, 1 at 3.36 and 1 at 3.61 Å). S3 has 2 Sn at 2.41 and 2.64 Å (91° apart) and 3 K (1 at 3.16, 1 at 3.30 and 1 at 3.43 Å). The shortest Sn–Sn distance is 3.61 Å and K–Sn 3.85 Å.", "Formation energy: −0.893 eV per atom, from bcc K (space group Im-3m), grey Sn (space group Fd-3m) and orthorhombic S₈ (space group Fddd).", "Magnetism: no moments survive from a start with parallel spins.", "Band gap (SCAN): 1.83 eV, indirect, from the zone-boundary point k = (1, 0, 0) to Γ. The least direct gap is 2.08 eV, at Γ. Here k is in the reciprocal axes of the conventional cell."]}, "run_times": {"this_calculation": ["VASP, SCAN single point (18 atoms, 15 k-points, spin-polarised, light settings): 7.4 min on 4 vCPUs (Intel Xeon).", "VASP, SCAN single point (18 atoms, 48 k-points): 10 min on 16 vCPUs (AMD EPYC).", "The learned potential PET-OMat, finite-difference Hessian to precondition DFT's relaxation (18 atoms): 7 s on 4 vCPUs (AMD EPYC).", "VASP, SCAN relaxation (18 atoms, 15 k-points, 4 steps): 10 min on 16 vCPUs (AMD EPYC).", "VASP, SCAN single point with band energies (18 atoms, 24 k-points, bands at 61 k-points): 18 min on 16 vCPUs (AMD EPYC).", "Together these used 11 vCPU-hours."]}}